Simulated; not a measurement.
{"formula": "Sr2InBi2", "space_group": "Cmc2_1", "property": "plasma frequency and Fermi velocity", "method": {"name": "r²SCAN+rVV10", "program": "The DFT code and BoltzTraP2 26.3.1", "known_error": "In our tests on 28 metals, its plasma frequencies missed the measured ones by 13% in the median and were mostly too high, most of all in the magnets Fe and FeSn, at 1.7 and 2.6 times the measured."}, "notes": ["BoltzTraP2 interpolated the bands from 285 irreducible k-points. The sums over the Fermi surface are at 300 K, without spin–orbit coupling. The plasma frequency is Drude's, unscreened. All electrons are taken to have one mean free path λ, which isn't calculated. Correlations that make electrons heavier are left out."], "caution": "Some of these results are doubtful; see the notes after them.", "values": {"plasma_frequency_eV": 2.77, "rms_fermi_velocity_1e5_m_per_s": 7.39, "resistivity_times_mean_free_path_1e-16_ohm_m2": 51.7, "lowest_plasma_frequency_eV": 0.75, "highest_plasma_frequency_eV": 4.68, "resistivity_times_mean_free_path_along_best_axis_1e-16_ohm_m2": 19.0, "resistivity_times_mean_free_path_along_worst_axis_1e-16_ohm_m2": 373}, "structure": {"cell": {"a": 5.402, "b": 17.634, "c": 7.441}, "sites": [["Sr", "4a", 0, 0.0106, 0], ["Sr", "4a", 0, 0.2062, 0.2836], ["In", "4a", 0, 0.4006, 0.1763], ["Bi", "4a", 0, 0.1683, 0.7516], ["Bi", "4a", 0, 0.4269, 0.7633]], "relaxed_in": "r²SCAN+rVV10", "starting_structure": "a calculated one from the Alexandria database"}, "ground_state": {"method": "r²SCAN+rVV10", "program": "dft", "energy_above_hull_meV_per_atom": 84, "magnetic_order": "none"}, "notes_on_the_results": {"notes": ["The plasma frequency is 4.68 eV along a, 0.75 along c and 0.75 along b, with a root mean square of 2.77. On their own k-mesh, these sums have 0.19 states per eV and atom at the Fermi level.", "The resistivity times λ is 19.0 × 10⁻¹⁶ Ω m² along a, 355 along c and 373 along b, with a harmonic mean of 51.7.", "Its free electrons move almost only along one direction. Such a metal often opens a gap by a Peierls distortion, which needs a larger cell or less symmetry than the relaxation allows.", "The remaining notes are on the crystal's structure and ground state.", "Spin–orbit coupling takes the ground state's density of states at the Fermi level from 0.21 to 0.27 per eV per atom."]}, "run_times": {"this_property": ["r²SCAN+rVV10 single point with band energies, 5 runs (10 atoms, 144 k-points): from 24 s (bands at 285 k-points) to 57 s (bands at 116 k-points) on 16 vCPUs (Intel Xeon), summing to 3.2 min.", "BoltzTraP2, band interpolation and Boltzmann transport, 3 runs (10 atoms, 4 bands): from 2 s (116 irreducible k-points) to 3 s (285 irreducible k-points) on 4 vCPUs, summing to 8 s.", "Together these used 51 vCPU-minutes."]}}